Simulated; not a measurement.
{"formula": "CaZn(CO3)2", "space_group": "R-3", "property": "point defect", "of": {"defect": "Zn on Ca's site"}, "method": {"name": "r²SCAN supercell at one k-point, searched from several starting structures in PBEsol, corrected for its size, and set against HSE06's band edges", "program": "VASP 6.6.1, with our DFT code for the band edges and the permittivity, and pydefect 0.10.1 for the correction"}, "notes": ["Charges from +2 to −2 were calculated, in a supercell of 80 atoms whose images lie 9.6 Å apart. There, at one mean-value k-point, away from Γ, VASP relaxed 15 defect structures with PBEsol, and then, with r²SCAN, the best at each charge that the defect held. A relaxation stops, often at its first step in the second functional, once it is predicted to gain under 4 meV more in the first or 8 meV in the second, and that gain is counted. One that runs out of steps may have up to 50 meV left. The size correction (after Kumagai and Oba) uses a static permittivity of 8.0 to 9.9 by axis.", "O₂ is taken as no richer than at 1000 K and 1 bar, and all else is at 0 K.", "An electron that might trap itself beside it wasn't sought. Only the nearest neighbours are listed, so longer bonds may be left out. HSE06 often makes so wide a gap too narrow, by a few tenths of an eV or, in the widest, by over 2 eV, so levels may lie further from one edge or both than is given, and one just inside the true gap may be missed. The edges' error also passes into the formation energies of charged states, and of those with a shallow or localised carrier.", "The remaining notes are on the crystal's structure and ground state.", "The gap in r²SCAN is typically 20 to 30% too narrow, by our tests."], "caution": "Some of these results are doubtful; see the notes after them.", "structure": {"cell": {"a": 4.812, "c": 16.017}, "sites": [["Ca", "3a", 0, 0, 0], ["Zn", "3b", 0, 0, 0.5], ["C", "6c", 0, 0, 0.2423], ["O", "18f", 0.0275, 0.2799, 0.2436]], "relaxed_in": "r²SCAN", "starting_structure": "a calculated one from the Materials Project"}, "values": {"host_band_gap_eV": 6.18, "stable_charges": [0], "further_charges_may_be_stable": true, "transition_levels": [], "formation_energy_with_fermi_level_at_valence_band_top_eV": {"0": 0.43}, "formation_energy_with_fermi_level_in_mid_gap_eV": 0.43, "growth_for_these_energies": {"favours_the_defect": "most", "chemical_potentials_from_elements_at_0_K_eV": {"Zn": -0.97, "Ca": -5.27}, "in_equilibrium_with": ["solid CaCO₃ from the Materials Project", "solid ZnCO₃ from the Materials Project"]}}, "ground_state": {"method": "r²SCAN", "program": "our DFT code", "energy_above_hull_meV_per_atom": 1, "magnetic_order": "none"}, "notes_on_the_results": {"notes": ["Aligned by the mean electrostatic potential, HSE06's valence-band top lies 0.94 eV below r²SCAN's, and its conduction-band bottom 0.48 eV above r²SCAN's, whose gap is 4.75 eV with the supercell's settings. Unless it is said below, a deep level stays put while those edges move, so its depth changes by that edge's shift.", "At a charge of 0, it has 6 O at 2.19 Å, where Ca had 6 O at 2.36 Å. At a charge of −2, it has 6 O at 2.65 Å and 6 C at 3.22 Å, where Ca had 6 O at 2.36 Å and 6 C at 3.14 Å. At a charge of +1 the defect has the localised hole. 46% of its orbital is on one O, with 42% in all on two more O nearby. The first O's bond to C, of 1.30 Å, shortens by 0.01 Å, and its 2 bonds to Zn, of 2.19 Å, lengthen by between 0.20 and 0.32 Å.", "The following capture's numbers are only for information, and aren't settled, since the energy of one of its two charges isn't. At a charge of +1 the defect can capture an electron from the conduction-band bottom, which frees 5.36 eV. The atoms then move, by 3.4 amu^½ Å in mass-weighted distance, and give 1.19 eV to phonons, so the emission peaks at 4.17 eV. Of that relaxation, 0.43 eV is the correction for the cell's size, mostly for the ions' polarisation beyond it. The motion and its forces are only those within the cell. By the forces that set off that motion, the phonons' mean energy is 76 meV, and so the Huang–Rhys factor is 16. That makes the band 0.71 eV wide at half its height in the cold, and 0.75 eV at 300 K. The two states' parabolas cross 3.7 eV up, which is the classical barrier to capture without light. Any error in HSE06's gap passes into these energies.", "At a charge of −2, but for the move of the conduction-band bottom to HSE06's, electrons are bound hardly more deeply than in the perfect crystal, if at all, and may lie on the host. So that charge isn't counted. A hole traps itself beside it by 0.82 eV, and in the perfect crystal by 0.79 eV, so the defect hardly binds it, and the energy and levels at a charge of +1 aren't counted. Whether a charge more negative than 0 is stable isn't known, since that turns on an energy that this method can't give.", "These numbers aren't settled, and are only for information. With the Fermi level at the valence-band top, the formation energy came out at −0.38 eV at a charge of +1, 6.22 eV at −1 and 11.85 eV at −2. A localised carrier's energy is from an orbital of the distorted cell without it, and moves with its band edge from r²SCAN to HSE06. Counted from the valence-band top, the runs put the level (+1/0) at 0.82 eV and the level (0/−2) at 5.71 eV."], "on_the_method": {"known_error": "This sort of defect wasn't checked systematically, but donors' levels deeper than 0.1 eV were 0.4 eV from measured ones on average, and anion vacancies' 0.6 eV; formation energies were 0.5 eV off for Schottky and Frenkel pairs, nearly all in halides, and a like calculation of neutral oxygen vacancies was 0.8 eV off."}}, "run_times": {"this_property": ["Our DFT code, r²SCAN single point (10 atoms, 98 k-points): 5 s on 4 vCPUs (AMD EPYC).", "Our DFT code, HSE06 single point with band energies (10 atoms, 4×4×4 k-mesh, bands at 2 k-points): 18 s on 16 vCPUs (AMD EPYC).", "Our DFT code, r²SCAN single point with band energies (10 atoms, 196 k-points, bands at 4 k-points): 7 s on 4 vCPUs (AMD EPYC).", "Our DFT code, r²SCAN DFPT Γ-point phonons, permittivity and Born charges with their ground state (10 atoms, 98 k-points, further k-points of its own for the field's response): 14 s on 16 vCPUs (AMD EPYC).", "pydefect, finite-size charge corrections, 17 runs: 1 to 4 s each on 4 vCPUs (AMD EPYC), summing to 36 s.", "Its runs, timed or not, include those on the perfect crystal, and any on an element, but not those behind its hull of competing phases."]}}